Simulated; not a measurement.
{"material": "amorphous AlLuO₃ on GaSb", "family": "amorphous insulators on silicon, germanium and other cubic channels", "design": {"channel": "GaSb", "host": "Al", "guest": "Lu", "share": 0.5, "nitrogen": 0}, "what": "one cell of amorphous AlLuO₃", "formula": "Al22Lu22O66", "method": "Quenched from the melt with the learned potential PET-MAD, which also gave the vibrations, and relaxed with its cell in r²SCAN (our DFT code). The gap with vibrations is from one snapshot, so its difference from the gap at rest is noisy. A gap is at Γ. It passes over one filled level for every 20 anions, and up to as many empty ones that are spread over fewer than ten atoms. The optical permittivity is from r²SCAN in VASP.", "check_against_measurements": {"summary": "This method failed its check, against internal photoemission from one group on 12 channels and photoemission from seven groups on silicon. Between channels, a change in the insulator's conduction edge over the channel's valence edge was 0.68 eV off (root mean square), where 0.5 was allowed and predicting no change gives 0.70. A change of insulator was 0.69 eV off for electrons, against 0.64, and 0.87 for holes, against 0.92. Without silica, both were about twice as far off as predicting no change. Against internal photoemission, the conduction edges of insulators other than silica lay 0.5 eV too low on silicon, on average, and 0.5 eV too high on germanium. Barriers for holes were 0.7 eV too high on average, and Al₂O₃'s and HfO₂'s on silicon 0.9 to 2.3 eV too high. Nine of the alloy channels weren't compared, SiGe among them. The channel's gap, which the barrier for electrons subtracts, is unchecked, as are the density, the permittivity and the bonds.", "properties": {}}, "caveats": ["By our own rule, a cell is partly crystallised if its cations' strongest Bragg peak is over half a perfect crystal's. Glassy ones have 0.15 to 0.4 of it, and some lie between.", "The hybrid's gaps of these glasses can miss those of real films by about 2 eV either way. Silica's is 9.9 eV against a measured 8.9 (Afanas'ev and Stesmans, 2000)."], "quench_ps": 13.8, "partly_crystallised": false, "density_g_cm3": 6.291, "optical_permittivity_zz": 3.128, "gap_ev": {"r2scan": 4.054, "hse06": 5.171, "dielectric_dependent_pbe0": 6.574, "dielectric_dependent_pbe0_with_vibrations": 6.313}, "cations": {"Al": {"anions_around": 4.318, "median_bond_angstrom": 1.786}, "Lu": {"anions_around": 6.136, "median_bond_angstrom": 2.244}}, "largest_force_left_ev_angstrom": 0.022, "structure_from_learned_potential": {"lattice_angstrom": [[11.364, 0.0, 0.0], [0.0, 11.364, 0.0], [0.0, 0.0, 11.364]], "sites_fractional": [["O", 0.3603, 0.9783, 0.1571], ["O", 0.1032, 0.2294, 0.0799], ["O", 0.15, 0.1156, 0.7696], ["Lu", 0.6264, 0.3109, 0.1393], ["O", 0.574, 0.9934, 0.5869], ["Al", 0.7649, 0.08, 0.3049], ["O", 0.0619, 0.0414, 0.5314], ["O", 0.8218, 0.5788, 0.6933], ["O", 0.5556, 0.4688, 0.2796], ["Lu", 0.3252, 0.2021, 0.7145], ["O", 0.3844, 0.827, 0.5245], ["Al", 0.49, 0.6093, 0.2371], ["O", 0.9056, 0.3472, 0.437], ["O", 0.0673, 0.858, 0.9432], ["Al", 0.0327, 0.0859, 0.6719], ["O", 0.8205, 0.8034, 0.6431], ["Al", 0.5494, 0.0817, 0.7105], ["Lu", 0.8212, 0.4066, 0.5962], ["Al", 0.0003, 0.1205, 0.1355], ["Al", 0.198, 0.5751, 0.2923], ["Al", 0.6419, 0.7851, 0.3262], ["O", 0.463, 0.6414, 0.0905], ["O", 0.4217, 0.2972, 0.179], ["Al", 0.4114, 0.3969, 0.2913], ["O", 0.0385, 0.97, 0.1653], ["O", 0.0167, 0.6867, 0.5938], ["O", 0.9235, 0.7493, 0.1453], ["O", 0.4908, 0.7498, 0.3006], ["O", 0.1552, 0.2084, 0.3959], ["O", 0.6742, 0.6337, 0.9543], ["O", 0.1699, 0.4148, 0.8277], ["Al", 0.0897, 0.1486, 0.9239], ["O", 0.1821, 0.9465, 0.3596], ["O", 0.282, 0.6174, 0.7027], ["O", 0.2166, 0.5791, 0.9787], ["O", 0.1589, 0.8629, 0.6855], ["Lu", 0.8418, 0.1897, 0.8218], ["Lu", 0.9837, 0.8349, 0.7633], ["Lu", 0.5101, 0.4071, 0.5568], ["O", 0.4194, 0.613, 0.8832], ["Lu", 0.7184, 0.7053, 0.7833], ["O", 0.4589, 0.9824, 0.3637], ["O", 0.5275, 0.1285, 0.0437], ["O", 0.1487, 0.464, 0.3983], ["O", 0.8487, 0.7879, 0.8906], ["Lu", 0.2653, 0.941, 0.8129], ["O", 0.3702, 0.3513, 0.4324], ["Al", 0.2149, 0.3381, 0.4628], ["Lu", 0.3549, 0.1848, 0.0428], ["O", 0.6485, 0.1615, 0.2523], ["O", 0.7398, 0.3163, 0.7356], ["O", 0.3882, 0.2644, 0.8812], ["O", 0.3179, 0.0758, 0.5453], ["Lu", 0.963, 0.1797, 0.4391], ["Al", 0.1942, 0.0675, 0.4539], ["O", 0.5098, 0.23, 0.6654], ["Lu", 0.0843, 0.4094, 0.0038], ["Al", 0.9761, 0.5835, 0.7052], ["Al", 0.5368, 0.5692, 0.9728], ["O", 0.2021, 0.3113, 0.6161], ["O", 0.0624, 0.6416, 0.8181], ["O", 0.5431, 0.7246, 0.7045], ["Lu", 0.9635, 0.4746, 0.3277], ["Lu", 0.2085, 0.7294, 0.5692], ["O", 0.5194, 0.4669, 0.7348], ["Lu", 0.2053, 0.9189, 0.073], ["O", 0.4122, 0.034, 0.7618], ["O", 0.9011, 0.1396, 0.2514], ["O", 0.6982, 0.9296, 0.3036], ["Lu", 0.5437, 0.013, 0.1981], ["Al", 0.3326, 0.6851, 0.0102], ["O", 0.0123, 0.2766, 0.8658], ["O", 0.4515, 0.589, 0.5487], ["Al", 0.6588, 0.0907, 0.9745], ["O", 0.7257, 0.2327, 0.981], ["O", 0.3467, 0.5387, 0.2681], ["O", 0.8471, 0.5866, 0.4273], ["Al", 0.8781, 0.7105, 0.522], ["Al", 0.7088, 0.5174, 0.3457], ["Lu", 0.8873, 0.9058, 0.0285], ["Al", 0.5103, 0.7317, 0.5513], ["Al", 0.2034, 0.5639, 0.8231], ["Al", 0.0787, 0.3318, 0.7202], ["O", 0.1762, 0.7092, 0.3742], ["O", 0.9229, 0.0151, 0.7509], ["O", 0.2216, 0.0691, 0.9636], ["Lu", 0.5746, 0.3214, 0.8384], ["Al", 0.4355, 0.9799, 0.5134], ["O", 0.967, 0.2253, 0.6481], ["O", 0.6714, 0.4418, 0.4796], ["Lu", 0.0592, 0.6787, 0.0243], ["O", 0.7992, 0.0908, 0.4549], ["O", 0.7916, 0.4535, 0.2232], ["O", 0.8944, 0.8306, 0.4234], ["O", 0.3131, 0.8226, 0.9428], ["Al", 0.441, 0.6022, 0.7261], ["Lu", 0.0332, 0.835, 0.3033], ["O", 0.0031, 0.4468, 0.6552], ["O", 0.6424, 0.7699, 0.479], ["O", 0.9427, 0.5273, 0.0039], ["Lu", 0.746, 0.9292, 0.5246], ["O", 0.6589, 0.085, 0.8185], ["O", 0.229, 0.7446, 0.1469], ["Lu", 0.332, 0.8503, 0.3056], ["Lu", 0.7981, 0.6047, 0.0933], ["O", 0.6817, 0.6529, 0.2556], ["O", 0.5704, 0.4236, 0.9997], ["O", 0.9532, 0.0879, 0.9861], ["O", 0.7107, 0.9752, 0.0598], ["O", 0.0892, 0.5346, 0.1865]]}, "structure_after_r2scan": {"lattice_angstrom": [[11.079, -0.292, -0.093], [-0.292, 11.577, -0.252], [-0.093, -0.252, 11.329]], "sites_fractional": [["O", 0.3792, 0.8664, 0.1433], ["O", 0.0963, 0.2381, 0.0829], ["O", 0.1486, 0.1084, 0.7775], ["Lu", 0.6361, 0.3163, 0.1525], ["O", 0.5837, 0.0048, 0.5797], ["Al", 0.7543, 0.0736, 0.2982], ["O", 0.0717, 0.0427, 0.5207], ["O", 0.8316, 0.5625, 0.7046], ["O", 0.554, 0.4709, 0.2913], ["Lu", 0.33, 0.1968, 0.7041], ["O", 0.3891, 0.8316, 0.5241], ["Al", 0.4922, 0.6055, 0.2433], ["O", 0.9045, 0.3384, 0.443], ["O", 0.063, 0.8845, 0.941], ["Al", 0.0375, 0.0824, 0.6633], ["O", 0.8235, 0.7823, 0.646], ["Al", 0.5545, 0.0915, 0.7042], ["Lu", 0.827, 0.3957, 0.6068], ["Al", 0.988, 0.129, 0.1324], ["Al", 0.1958, 0.5583, 0.3113], ["Al", 0.6474, 0.787, 0.3292], ["O", 0.4483, 0.6451, 0.1002], ["O", 0.4303, 0.2963, 0.1815], ["Al", 0.4089, 0.3952, 0.2953], ["O", 0.0175, 0.9804, 0.1628], ["O", 0.0199, 0.6809, 0.5923], ["O", 0.9078, 0.7539, 0.1365], ["O", 0.49, 0.7335, 0.3299], ["O", 0.1578, 0.2091, 0.3915], ["O", 0.66, 0.6458, 0.9584], ["O", 0.1792, 0.4335, 0.8404], ["Al", 0.0902, 0.1565, 0.9304], ["O", 0.1899, 0.9562, 0.3253], ["O", 0.2868, 0.6194, 0.697], ["O", 0.2124, 0.5996, 0.0008], ["O", 0.163, 0.8705, 0.6847], ["Lu", 0.8467, 0.1801, 0.8158], ["Lu", 0.9863, 0.8341, 0.7584], ["Lu", 0.5189, 0.4115, 0.5574], ["O", 0.4076, 0.5905, 0.8719], ["Lu", 0.7179, 0.6836, 0.7812], ["O", 0.4553, 0.9759, 0.3494], ["O", 0.4902, 0.0897, 0.0266], ["O", 0.1466, 0.4597, 0.4185], ["O", 0.8583, 0.7744, 0.889], ["Lu", 0.2652, 0.9469, 0.8248], ["O", 0.3707, 0.3515, 0.4355], ["Al", 0.2144, 0.3377, 0.4709], ["Lu", 0.3612, 0.2116, 0.0266], ["O", 0.6394, 0.1508, 0.2384], ["O", 0.7505, 0.3103, 0.7476], ["O", 0.401, 0.2782, 0.8685], ["O", 0.3282, 0.0793, 0.5307], ["Lu", 0.963, 0.1762, 0.438], ["Al", 0.2011, 0.0699, 0.4354], ["O", 0.5191, 0.2376, 0.6644], ["Lu", 0.0866, 0.4281, 0.0152], ["Al", 0.99, 0.581, 0.7056], ["Al", 0.519, 0.5748, 0.9796], ["O", 0.2073, 0.3088, 0.6235], ["O", 0.0805, 0.6534, 0.815], ["O", 0.5465, 0.7332, 0.7023], ["Lu", 0.9567, 0.4613, 0.3312], ["Lu", 0.2126, 0.7293, 0.5768], ["O", 0.5541, 0.4881, 0.7324], ["Lu", 0.1963, 0.9363, 0.0889], ["O", 0.4139, 0.0401, 0.7569], ["O", 0.8902, 0.1504, 0.2483], ["O", 0.6961, 0.9208, 0.273], ["Lu", 0.5371, 0.9867, 0.1766], ["Al", 0.3156, 0.7248, 0.0583], ["O", 0.0222, 0.2792, 0.8672], ["O", 0.4624, 0.5885, 0.5455], ["Al", 0.6365, 0.0905, 0.9657], ["O", 0.6935, 0.2368, 0.985], ["O", 0.3432, 0.5296, 0.2704], ["O", 0.8501, 0.5903, 0.4171], ["Al", 0.8842, 0.7117, 0.5159], ["Al", 0.7077, 0.5203, 0.3496], ["Lu", 0.8719, 0.9069, 0.0249], ["Al", 0.5151, 0.7364, 0.5446], ["Al", 0.2389, 0.5791, 0.8426], ["Al", 0.0903, 0.3414, 0.7319], ["O", 0.1807, 0.7001, 0.3801], ["O", 0.9089, 0.0035, 0.714], ["O", 0.2236, 0.0814, 0.9804], ["Lu", 0.5879, 0.3432, 0.8428], ["Al", 0.4441, 0.9825, 0.5019], ["O", 0.9693, 0.2175, 0.65], ["O", 0.6823, 0.4397, 0.4809], ["Lu", 0.0467, 0.6986, 0.9997], ["O", 0.7989, 0.0758, 0.4468], ["O", 0.7829, 0.4476, 0.2245], ["O", 0.9019, 0.8323, 0.4277], ["O", 0.2871, 0.817, 0.9427], ["Al", 0.4488, 0.6048, 0.7172], ["Lu", 0.0257, 0.831, 0.2859], ["O", 0.0136, 0.4434, 0.6586], ["O", 0.6541, 0.7873, 0.4832], ["O", 0.9382, 0.534, 0.0029], ["Lu", 0.7688, 0.9363, 0.558], ["O", 0.6662, 0.0799, 0.8119], ["O", 0.1727, 0.7632, 0.1544], ["Lu", 0.3269, 0.8283, 0.3177], ["Lu", 0.7869, 0.5996, 0.0904], ["O", 0.6769, 0.6506, 0.2563], ["O", 0.5764, 0.4408, 0.017], ["O", 0.942, 0.0931, 0.9775], ["O", 0.6984, 0.9796, 0.0408], ["O", 0.0894, 0.5064, 0.2012]]}, "run_times": ["r²SCAN and HSE06 on the channel's crystal in our DFT code (8 atoms): 64 s on 16 vCPUs (AMD EPYC).", "melt, quench and vibrations of the glass with PET-MAD, 6 runs (110 atoms): 2,992 to 3,443 s each on 4 vCPUs (AMD EPYC).", "r²SCAN relaxation of the glass in our DFT code, 6 runs (110 atoms): 153 to 963 s each on 16 vCPUs (AMD EPYC, Intel Xeon).", "levels of the glass in our DFT code, once with HSE06 and twice with dielectric-dependent PBE0, 6 runs (110 atoms): 305 to 1,086 s each on 16 vCPUs (AMD EPYC, Intel Xeon).", "melt and quench of the insulator on the channel with PET-MAD, 10 runs (265 atoms): 640 to 1,580 s each on 16 vCPUs (AMD EPYC, Intel Xeon).", "r²SCAN relaxation of the stack in our DFT code, 10 runs (265 atoms): 433 to 1,292 s each on 16 vCPUs (AMD EPYC, Intel Xeon)."]}